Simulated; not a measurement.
{"formula": "Li2PbMnBr6", "space_group": "R3", "property": "band gap", "method": {"name": "HSE06, without phonons or spin–orbit coupling, but for the values that name the coupling", "program": "dft", "known_error": "In our tests on 44 magnetic insulators of 3d metals, HSE06 missed the measured gap, mostly an edge of absorption, by 0.7 eV on average, and was usually too wide."}, "notes": ["Whether the gap is direct is judged in the zone of the magnetic cell, which is twice as large as the crystal's primitive cell and folds its bands.", "Excitations within a partly filled d shell can absorb light far below this gap.", "That is with the moments along c, and is only an estimate, since a magnet's band edges may be other states in the two methods.", "The remaining notes are on the crystal's structure and ground state.", "r²SCAN+U+rVV10 can choose the wrong magnetic order, or give one to a crystal that really has none."], "structure": {"cell": {"a": 6.95, "c": 19.103}, "sites": [["Li", "3a", 0, 0, 0], ["Li", "3a", 0, 0, 0.4927], ["Pb", "3a", 0, 0, 0.1928], ["Mn", "3a", 0, 0, 0.6855], ["Br", "9b", -0.0037, 0.3296, 0.4203], ["Br", "9b", 0.0131, 0.6233, 0.2605]], "relaxed_in": "r²SCAN+U+rVV10 (U = 1.7 eV on Mn)", "starting_structure": "a calculated one from the Alexandria database"}, "values": {"band_gap_eV": 4.24, "gap_type": "indirect", "least_direct_gap_eV": 4.38, "band_gap_with_spin_orbit_eV": 3.58, "sizes_of_the_largest_moments_within_atomic_spheres_μB": {"Mn": 4.56}}, "ground_state": {"method": "r²SCAN+U+rVV10", "program": "dft", "energy_above_hull_meV_per_atom": 38, "band_gap_eV": 3.73, "band_gap_with_spin_orbit_eV": 3.07, "magnetic_order": "antiferromagnetic"}, "notes_on_the_results": {"notes": ["The gap with spin–orbit coupling is HSE06's, less the 0.66 eV that the coupling takes from the gap in r²SCAN+U+rVV10 on this structure."]}, "run_times": {"this_property": ["HSE06 single point with band energies (20 atoms, 12 k-points, bands at 8 k-points, spin-polarised): 3.2 min on 16 vCPUs (Intel Xeon)."]}}